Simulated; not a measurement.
{"formula": "Sc6NiPt5", "space_group": "Cmmm", "property": "plasma frequency and Fermi velocity", "method": {"name": "r²SCAN", "program": "The DFT code and BoltzTraP2 26.3.1", "known_error": "In our tests on 28 metals, its plasma frequencies missed the measured ones by 13% in the median and were mostly too high, most of all in the magnets Fe and FeSn, at 1.7 and 2.6 times the measured."}, "notes": ["BoltzTraP2 interpolated the bands from 3141 irreducible k-points. The sums over the Fermi surface are at 300 K, without spin–orbit coupling. The plasma frequency is Drude's, unscreened. All electrons are taken to have one mean free path λ, which isn't calculated. Correlations that make electrons heavier are left out."], "values": {"plasma_frequency_eV": 6.15, "rms_fermi_velocity_1e5_m_per_s": 6.69, "resistivity_times_mean_free_path_1e-16_ohm_m2": 8.93, "lowest_plasma_frequency_eV": 6.02, "highest_plasma_frequency_eV": 6.31, "resistivity_times_mean_free_path_along_best_axis_1e-16_ohm_m2": 8.6, "resistivity_times_mean_free_path_along_worst_axis_1e-16_ohm_m2": 9.13}, "structure": {"cell": {"a": 4.613, "b": 13.868, "c": 6.531}, "sites": [["Sc", "4k", 0, 0, 0.2478], ["Sc", "8n", 0, 0.3353, 0.2479], ["Ni", "2b", 0.5, 0, 0], ["Pt", "2c", 0.5, 0, 0.5], ["Pt", "4i", 0, 0.1615, 0], ["Pt", "4j", 0, 0.1712, 0.5]], "relaxed_in": "r²SCAN", "starting_structure": "a calculated one from the Alexandria database"}, "ground_state": {"method": "r²SCAN", "program": "dft", "energy_above_hull_meV_per_atom": 9, "magnetic_order": "none"}, "notes_on_the_results": {"notes": ["The plasma frequency is 6.31 eV along a, 6.13 along b and 6.02 along c, with a root mean square of 6.15. On their own k-mesh, these sums have 0.56 states per eV and atom at the Fermi level.", "The resistivity times λ is 8.60 × 10⁻¹⁶ Ω m² along a, 9.08 along b and 9.13 along c, with a harmonic mean of 8.93."]}, "run_times": {"this_property": ["r²SCAN single point with band energies, 13 runs (12 atoms, 192 k-points): from 11 s (bands at 72 k-points) to 34 s (bands at 786 k-points) on 16 vCPUs (AMD EPYC), summing to 5.0 min.", "BoltzTraP2, band interpolation and Boltzmann transport, 5 runs (12 atoms, 8 bands): from 7 s (72 irreducible k-points) to 66 s (3,141 irreducible k-points) on 4 vCPUs (AMD EPYC), summing to 1.7 min.", "Together these used 86 vCPU-minutes."]}}